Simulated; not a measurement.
{"material": "ScNi₂Ga on InGaP₂(110)", "family": "metallic compounds on III–V and II–VI semiconductors", "design": {"semiconductor": "InGaP2", "face": "(110)", "contact": "ScNi2Ga"}, "name": "ScNi₂Ga on InGaP₂(110)", "semiconductor": "InGaP2", "semiconductor_face": "(110)", "contact": "ScNi2Ga", "contact_structure": "relaxed from COD 1523490", "contact_space_group": "Fm-3m", "spin": "none, so any magnetic order is left out", "terminating_element": null, "segregated_element": null, "method": "Periodic cells of alternating semiconductor and contact, each with two interfaces and its own orientation of the contact, which takes the strain. The learned potential PET-MAD chose each cell's endings and arrangement. Our DFT code then relaxed all but the semiconductor's middle in r²SCAN (with that build's own PAW datasets, at 480 eV). That build's own runs of the bulk crystals set its energies and levels against tables of the crystals' lattices, energies of formation and HSE06 band edges. Those tables and the comparison with measurements were made beforehand, with older builds of our DFT code. A barrier joins r²SCAN's Fermi level to the bulk's HSE06 band edges through the electrostatic potential in that middle, with spin–orbit coupling in the valence edge. It and the interface energy are means of the cell's two interfaces. The interface energy is against the bulk semiconductor and the strained contact, whose strain energy is the learned potential's, at the chemical potentials given, which are in the middle of any range that is left free, and against the pure element for any added atoms. That with no reservoir has each cell at the potentials that favour it least, of those that the two crystals allow with the difference between the two mixed elements held as given. A relaxation has settled once its forces are under 0.12 eV/Å and the next step promises under 0.03 eV, or once they are under 0.35 eV/Å and two steps have gained under 0.03 eV.", "check_against_measurements": {"summary": "This method failed its comparison with measurements on such contacts. Against 47 published barriers of cleanly laid contacts on III–V crystals, nearly all pure metals and two on an antimony-covered face, it was 0.30 eV off (root mean square), and 0.19 eV too low on average. The difference between two contacts on one crystal was 0.22 eV off, which is worse than the 0.17 eV of predicting none, though the difference between two semiconductors under one metal did beat that. These compounds, the ordered alloys and interface energies are unchecked. So these values are this method's, and aren't known to be a real contact's.", "properties": {}}, "notes": ["every interface is clean and at 0 K; the search lets the outer 3 to 4 Å of each crystal mix, which for a reactive metal can take up most or all of the contact, as that may be only 11 Å thick", "the search is short and can miss the lowest arrangement, and the barriers have no image lowering or band bending", "the k-mesh is shifted to leave out the zone's centre, so states at a band's very edge aren't sampled; a negative barrier means that the Fermi level lies in the band, and its size is rough", "VASP supplied the band edges' small steps from the k-mesh to the true extrema, and the spin–orbit shift", "the two mixed elements' chemical potentials differ as the energies of formation of InP and GaP do, or as nearly as the contact allows", "InGaP₂ is an ordered crystal, which stands for the alloy with equal parts"], "caution": "Some of these results are doubtful; see the notes after them.", "electron_barrier_eV": 0.65, "hole_barrier_eV": 1.08, "hse06_band_gap_eV": 1.73, "interface_energy_J_per_m2": null, "interface_energy_with_no_reservoir_J_per_m2": null, "values_are": "means over the cells", "cells_without_a_result": 0, "barrier_standard_error_eV": 0.13, "barrier_standard_error_is": "from the difference between a cell's two interfaces", "chemical_potentials_against_the_elements_eV": {"In": -0.35, "Ga": -0.64, "P": -0.35, "Sc": -0.82, "Ni": -0.41}, "cells": [{"contact_face": "(100)", "contact_strains_percent": [0.3, -4.6], "area_angstrom2": 68.6, "formula": "Ga39In20Ni32P44Sc21", "electron_barrier_eV": 0.7, "hole_barrier_eV": 1.03, "interface_energy_J_per_m2": null, "rough_electron_barriers_at_the_semiconductors_upper_and_lower_faces_from_the_field_in_its_middle_eV": [0.82, 0.58], "k_mesh": [6, 2, 1], "largest_force_eV_per_angstrom": 0.091, "relaxation_settled": true, "thickest_mixed_layer_angstrom": 2.3, "contact_atoms": 72, "contact_atoms_over_3.6_angstrom_from_the_semiconductors": 46, "structure_from_the_learned_potential": {"lattice_angstrom": [[0.0, 5.714, 0.0], [-12.006, 0.0, 0.0], [-2.631, -2.783, 42.933]], "species": ["Sc", "Ga", "Ga", "Ga", "Ga", "Sc", "Sc", "Sc", "Ni", "Ni", "Ni", "Ni", "Ni", "Ni", "Ni", "Ni", "Ga", "Ga", "Ga", "Sc", "P", "Sc", "Ga", "Sc", "Sc", "Sc", "P", "In", "In", "P", "P", "P", "Ga", "P", "P", "Ga", "Ga", "In", "In", "In", "P", "P", "P", "Ga", "P", "Ga", "P", "Ga", "P", "P", "In", "P", "In", "P", "In", "Ga", "P", "Ga", "P", "Ga", "P", "P", "In", "P", "In", "P", "In", "Ga", "P", "Ga", "P", "Ga", "P", "P", "In", "P", "In", "P", "In", "Ga", "P", "Ga", "P", "Ga", "P", "P", "P", "P", "In", "In", "In", "Ga", "Ga", "P", "Ga", "P", "P", "P", "In", "In", "P", "P", "In", "P", "Ga", "Ga", "P", "P", "Sc", "Sc", "Sc", "Ga", "Sc", "Ga", "Ga", "P", "Ni", "Ni", "Ni", "Ni", "Ni", "Ni", "Ni", "Ni", "Sc", "Sc", "Sc", "Ga", "Ga", "Ga", "Ga", "Sc", "Ni", "Ni", "Ni", "Ni", "Ni", "Ni", "Ni", "Ni", "Sc", "Ga", "Sc", "Ga", "Sc", "Ga", "Sc", "Ga", "Ni", "Ni", "Ni", "Ni", "Ni", "Ni", "Ni", "Ni"], "cartesian_positions_angstrom": [[-3.0, 4.971, -17.789], [-11.997, 4.978, -17.686], [-8.937, 2.114, -17.612], [-3.03, 2.112, -17.685], [-6.055, 4.962, -17.659], [-5.997, 2.108, -17.678], [-11.763, 2.127, -17.548], [-9.081, 4.965, -17.418], [-1.468, 0.738, -16.274], [-1.481, 3.514, -16.269], [-4.557, 0.596, -16.152], [-4.547, 3.666, -16.105], [-7.396, 3.537, -15.939], [-7.343, 0.595, -15.875], [-10.038, 0.865, -15.532], [-10.019, 3.307, -15.478], [-2.854, 5.012, -14.914], [-5.801, 2.122, -14.747], [-0.062, 2.07, -14.738], [-3.002, 2.123, -14.644], [-8.395, 2.024, -14.556], [-11.92, 4.932, -14.593], [-8.701, 4.957, -14.356], [-5.649, 5.007, -14.003], [-9.928, 2.777, -12.578], [-2.118, 5.744, -12.242], [-7.881, 4.392, -12.118], [-5.986, 2.512, -12.108], [-1.803, 2.83, -12.059], [-11.878, 4.478, -11.93], [-4.085, 4.296, -11.76], [-9.965, 1.417, -10.246], [-8.072, 5.686, -10.091], [-6.058, 1.26, -9.95], [-1.98, 1.247, -9.932], [-11.854, 5.744, -9.926], [-4.092, 5.661, -9.835], [-9.966, 2.786, -8.082], [-6.06, 2.877, -7.99], [-1.967, 2.895, -7.964], [-8.04, 4.43, -8.047], [-11.947, 4.389, -7.99], [-4.01, 4.36, -7.916], [-8.004, 0.0, -6.003], [-10.005, 1.308, -6.003], [-4.002, 0.0, -6.003], [-6.003, 1.308, -6.003], [-0.0, 0.0, -6.003], [-2.001, 1.308, -6.003], [-8.004, 4.406, -4.002], [-10.005, 2.857, -4.002], [-4.002, 4.406, -4.002], [-6.003, 2.857, -4.002], [-0.0, 4.406, -4.002], [-2.001, 2.857, -4.002], [-8.004, 0.0, -2.001], [-10.005, 1.308, -2.001], [-4.002, 0.0, -2.001], [-6.003, 1.308, -2.001], [-0.0, 0.0, -2.001], [-2.001, 1.308, -2.001], [-8.004, 4.406, 0.0], [-10.005, 2.857, 0.0], [-4.002, 4.406, 0.0], [-6.003, 2.857, 0.0], [-0.0, 4.406, 0.0], [-2.001, 2.857, 0.0], [-8.004, 0.0, 2.001], [-10.005, 1.308, 2.001], [-4.002, 0.0, 2.001], [-6.003, 1.308, 2.001], [-0.0, 0.0, 2.001], [-2.001, 1.308, 2.001], [-8.004, 4.406, 4.002], [-10.005, 2.857, 4.002], [-4.002, 4.406, 4.002], [-6.003, 2.857, 4.002], [-0.0, 4.406, 4.002], [-2.001, 2.857, 4.002], [-8.004, 0.0, 6.003], [-10.005, 1.308, 6.003], [-4.002, 0.0, 6.003], [-6.003, 1.308, 6.003], [-0.0, 0.0, 6.003], [-2.001, 1.308, 6.003], [-4.014, 4.398, 7.983], [-11.996, 4.409, 8.006], [-8.011, 4.411, 8.023], [-1.994, 2.869, 7.982], [-6.019, 2.854, 8.012], [-10.007, 2.848, 8.009], [-4.017, 5.726, 9.951], [-12.009, 5.694, 10.024], [-2.006, 1.289, 9.949], [-8.012, 5.708, 10.029], [-10.002, 1.293, 10.018], [-6.023, 1.312, 10.046], [-3.999, 4.394, 11.916], [-1.933, 2.906, 11.88], [-10.108, 2.869, 11.989], [-8.036, 4.385, 12.065], [-12.004, 4.489, 12.073], [-5.988, 2.853, 12.058], [-1.929, 1.359, 13.832], [-3.778, 5.66, 13.884], [-8.143, 5.721, 14.019], [-10.114, 1.384, 14.042], [-6.03, 1.307, 14.154], [-0.07, 5.394, 14.627], [-5.665, 5.077, 16.002], [-8.535, 2.323, 15.992], [-11.392, 2.268, 16.029], [-2.479, 2.082, 16.188], [-2.843, 4.958, 16.227], [-5.6, 2.173, 16.419], [-8.45, 5.012, 16.424], [-10.534, 4.303, 16.867], [-0.509, 0.452, 17.097], [-0.884, 3.838, 17.132], [-9.953, 0.812, 17.552], [-7.048, 3.635, 17.699], [-4.201, 3.602, 17.74], [-4.218, 0.72, 17.739], [-7.181, 0.743, 17.73], [-11.62, 2.27, 18.881], [-2.43, 5.072, 19.01], [-8.728, 4.979, 19.19], [-8.628, 2.159, 19.192], [-2.62, 2.215, 19.174], [-11.586, 5.083, 19.155], [-5.64, 5.036, 19.238], [-5.644, 2.174, 19.306], [-4.005, 3.689, 20.632], [-1.063, 3.591, 20.666], [-1.051, 0.838, 20.636], [-10.213, 0.83, 20.631], [-10.214, 3.555, 20.686], [-7.193, 3.631, 20.739], [-7.204, 0.7, 20.749], [-4.011, 0.69, 20.628], [-5.579, 5.037, 22.225], [-2.532, 5.057, 22.192], [-2.622, 2.198, 22.209], [-11.636, 2.192, 22.235], [-11.62, 5.06, 22.213], [-8.722, 5.039, 22.239], [-8.679, 2.178, 22.24], [-5.581, 2.182, 22.218], [-4.01, 0.68, 23.801], [-1.084, 0.809, 23.736], [-1.081, 3.586, 23.743], [-10.225, 3.574, 23.821], [-10.224, 0.804, 23.85], [-7.162, 0.73, 23.693], [-7.162, 3.634, 23.7], [-4.004, 3.703, 23.799]]}, "structure_relaxed_in_r2scan": {"lattice_angstrom": [[0.0, 5.714, 0.0], [-12.006, 0.0, 0.0], [-2.67, -2.772, 43.022]], "species": ["Sc", "Ga", "Ga", "Ga", "Ga", "Sc", "Sc", "Sc", "Ni", "Ni", "Ni", "Ni", "Ni", "Ni", "Ni", "Ni", "Ga", "Ga", "Ga", "Sc", "P", "Sc", "Ga", "Sc", "Sc", "Sc", "P", "In", "In", "P", "P", "P", "Ga", "P", "P", "Ga", "Ga", "In", "In", "In", "P", "P", "P", "Ga", "P", "Ga", "P", "Ga", "P", "P", "In", "P", "In", "P", "In", "Ga", "P", "Ga", "P", "Ga", "P", "P", "In", "P", "In", "P", "In", "Ga", "P", "Ga", "P", "Ga", "P", "P", "In", "P", "In", "P", "In", "Ga", "P", "Ga", "P", "Ga", "P", "P", "P", "P", "In", "In", "In", "Ga", "Ga", "P", "Ga", "P", "P", "P", "In", "In", "P", "P", "In", "P", "Ga", "Ga", "P", "P", "Sc", "Sc", "Sc", "Ga", "Sc", "Ga", "Ga", "P", "Ni", "Ni", "Ni", "Ni", "Ni", "Ni", "Ni", "Ni", "Sc", "Sc", "Sc", "Ga", "Ga", "Ga", "Ga", "Sc", "Ni", "Ni", "Ni", "Ni", "Ni", "Ni", "Ni", "Ni", "Sc", "Ga", "Sc", "Ga", "Sc", "Ga", "Sc", "Ga", "Ni", "Ni", "Ni", "Ni", "Ni", "Ni", "Ni", "Ni"], "cartesian_positions_angstrom": [[-2.985, 4.958, -17.808], [-11.906, 4.953, -17.658], [-8.891, 2.105, -17.587], [-3.017, 2.099, -17.723], [-6.049, 4.957, -17.679], [-5.977, 2.096, -17.671], [-11.68, 2.098, -17.544], [-9.03, 4.969, -17.391], [-1.422, 0.725, -16.319], [-1.426, 3.485, -16.295], [-4.601, 0.549, -16.096], [-4.562, 3.668, -16.121], [-7.35, 3.552, -15.916], [-7.348, 0.634, -15.869], [-9.983, 0.876, -15.554], [-10.024, 3.327, -15.6], [-2.848, 4.98, -14.901], [-5.797, 2.11, -14.695], [0.007, 2.045, -14.721], [-2.952, 2.102, -14.712], [-8.411, 2.095, -14.563], [-11.932, 4.92, -14.585], [-8.725, 4.942, -14.363], [-5.696, 4.981, -14.021], [-10.007, 2.71, -12.601], [-2.112, 5.773, -12.259], [-7.948, 4.372, -12.113], [-6.032, 2.557, -12.083], [-1.963, 2.84, -12.05], [-11.941, 4.414, -11.929], [-4.135, 4.396, -11.764], [-9.991, 1.396, -10.236], [-8.079, 5.683, -10.102], [-6.071, 1.277, -9.942], [-1.985, 1.25, -9.923], [-11.88, 5.716, -9.937], [-4.1, 5.694, -9.825], [-9.966, 2.785, -8.092], [-6.072, 2.879, -7.993], [-1.962, 2.895, -7.974], [-8.045, 4.437, -8.035], [-11.945, 4.389, -7.98], [-4.017, 4.355, -7.915], [-8.004, 0.0, -6.003], [-10.005, 1.308, -6.003], [-4.002, 0.0, -6.003], [-6.003, 1.308, -6.003], [0.0, 0.0, -6.003], [-2.001, 1.308, -6.003], [-8.004, 4.406, -4.002], [-10.005, 2.857, -4.002], [-4.002, 4.406, -4.002], [-6.003, 2.857, -4.002], [0.0, 4.406, -4.002], [-2.001, 2.857, -4.002], [-8.004, 0.0, -2.001], [-10.005, 1.308, -2.001], [-4.002, 0.0, -2.001], [-6.003, 1.308, -2.001], [0.0, 0.0, -2.001], [-2.001, 1.308, -2.001], [-8.004, 4.406, 0.0], [-10.005, 2.857, 0.0], [-4.002, 4.406, 0.0], [-6.003, 2.857, 0.0], [0.0, 4.406, 0.0], [-2.001, 2.857, 0.0], [-8.004, 0.0, 2.001], [-10.005, 1.308, 2.001], [-4.002, 0.0, 2.001], [-6.003, 1.308, 2.001], [0.0, 0.0, 2.001], [-2.001, 1.308, 2.001], [-8.004, 4.406, 4.002], [-10.005, 2.857, 4.002], [-4.002, 4.406, 4.002], [-6.003, 2.857, 4.002], [0.0, 4.406, 4.002], [-2.001, 2.857, 4.002], [-8.004, 0.0, 6.003], [-10.005, 1.308, 6.003], [-4.002, 0.0, 6.003], [-6.003, 1.308, 6.003], [0.0, 0.0, 6.003], [-2.001, 1.308, 6.003], [-4.012, 4.4, 7.979], [-11.997, 4.414, 8.008], [-8.008, 4.412, 8.015], [-1.992, 2.87, 7.989], [-6.016, 2.856, 8.015], [-10.007, 2.853, 8.011], [-4.008, 5.729, 9.953], [-12.004, 5.701, 10.037], [-1.999, 1.299, 9.958], [-8.01, 5.717, 10.025], [-10.001, 1.304, 10.013], [-6.017, 1.314, 10.037], [-3.999, 4.392, 11.905], [-1.933, 2.911, 11.905], [-10.09, 2.889, 11.984], [-8.022, 4.398, 12.046], [-12.002, 4.498, 12.08], [-5.989, 2.855, 12.052], [-1.929, 1.334, 13.835], [-3.769, 5.64, 13.887], [-8.132, 5.719, 14.017], [-10.096, 1.392, 14.025], [-6.055, 1.369, 14.173], [-0.04, 5.392, 14.651], [-5.694, 5.056, 15.94], [-8.493, 2.336, 15.951], [-11.347, 2.271, 15.982], [-2.43, 2.127, 16.195], [-2.841, 4.973, 16.203], [-5.604, 2.163, 16.43], [-8.437, 5.012, 16.404], [-10.458, 4.257, 16.881], [-0.553, 0.514, 17.097], [-0.802, 3.926, 16.962], [-9.962, 0.814, 17.518], [-7.037, 3.654, 17.705], [-4.227, 3.625, 17.76], [-4.232, 0.69, 17.746], [-7.197, 0.743, 17.744], [-11.633, 2.288, 18.796], [-2.381, 5.042, 18.957], [-8.751, 4.972, 19.17], [-8.643, 2.147, 19.193], [-2.595, 2.187, 19.147], [-11.575, 5.083, 19.088], [-5.674, 5.038, 19.265], [-5.656, 2.167, 19.324], [-3.977, 3.692, 20.591], [-1.055, 3.566, 20.676], [-1.036, 0.848, 20.626], [-10.268, 0.837, 20.62], [-10.249, 3.548, 20.678], [-7.231, 3.615, 20.76], [-7.213, 0.688, 20.776], [-3.974, 0.656, 20.59], [-5.536, 5.024, 22.249], [-2.528, 5.048, 22.222], [-2.627, 2.186, 22.248], [-11.648, 2.194, 22.264], [-11.644, 5.065, 22.235], [-8.749, 5.033, 22.259], [-8.726, 2.166, 22.269], [-5.578, 2.168, 22.247], [-3.971, 0.653, 23.894], [-1.066, 0.821, 23.797], [-1.068, 3.564, 23.784], [-10.248, 3.586, 23.86], [-10.261, 0.792, 23.907], [-7.171, 0.712, 23.719], [-7.18, 3.632, 23.72], [-3.969, 3.708, 23.896]]}}, {"contact_face": "(110)", "contact_strains_percent": [-4.6, -5.5], "area_angstrom2": 45.7, "formula": "Ga23In13Ni22P26Sc14", "electron_barrier_eV": 0.72, "hole_barrier_eV": 1.02, "interface_energy_J_per_m2": null, "rough_electron_barriers_at_the_semiconductors_upper_and_lower_faces_from_the_field_in_its_middle_eV": [0.35, 1.08], "depth_of_the_deepest_atom_whose_bonding_differs_from_the_bulks_angstrom": 3.8, "k_mesh": [4, 4, 1], "largest_force_eV_per_angstrom": 0.093, "relaxation_settled": true, "thickest_mixed_layer_angstrom": 3.3, "contact_atoms": 47, "contact_atoms_over_3.6_angstrom_from_the_semiconductors": 27, "structure_from_the_learned_potential": {"lattice_angstrom": [[4.002, 5.714, 0.0], [-4.002, 5.714, 0.0], [-1.443, -1.362, 39.361]], "species": ["Ga", "Ga", "Ni", "Sc", "Ni", "Sc", "Ni", "Ni", "Ni", "Ni", "Ga", "Ga", "Sc", "Sc", "Ni", "Ni", "P", "P", "Sc", "In", "In", "Ga", "P", "P", "Ga", "In", "In", "P", "P", "Ga", "P", "Ga", "P", "P", "In", "P", "In", "Ga", "P", "Ga", "P", "P", "In", "P", "In", "Ga", "P", "Ga", "P", "P", "In", "P", "In", "Ga", "P", "Ga", "P", "P", "In", "In", "P", "Ga", "P", "P", "Ga", "Sc", "In", "Ni", "Sc", "Sc", "Ga", "P", "Ni", "P", "Ni", "Ni", "Sc", "Sc", "Ni", "Ni", "Ga", "Ga", "Ni", "Ni", "Ni", "Ni", "Sc", "Sc", "Ga", "Ga", "Ni", "Ni", "Ni", "Ni", "Sc", "Sc", "Ga", "Ga"], "cartesian_positions_angstrom": [[-0.06, 11.505, -17.35], [-0.056, 5.781, -17.175], [-1.997, 7.166, -17.209], [-0.046, 2.818, -17.096], [-1.997, 4.412, -17.191], [-0.055, 8.765, -17.093], [1.886, 7.144, -17.173], [1.89, 4.42, -17.172], [-0.029, 4.417, -15.076], [-0.073, 7.202, -15.143], [2.008, 8.625, -15.114], [-2.086, 8.642, -15.067], [-2.332, 5.754, -14.914], [2.292, 5.758, -14.791], [-0.024, 9.476, -13.912], [-0.045, 2.062, -13.73], [-0.013, 5.883, -13.401], [0.118, 11.398, -12.758], [-1.634, 7.579, -12.489], [1.586, 7.952, -12.421], [0.11, 3.827, -11.827], [0.037, 11.602, -10.187], [1.924, 6.998, -10.036], [-1.891, 7.06, -10.002], [-0.008, 5.601, -9.806], [1.945, 8.57, -8.027], [-1.937, 8.592, -7.993], [0.008, 10.2, -8.127], [-0.0, 4.32, -7.873], [4.002, 5.714, -6.003], [-2.001, 7.021, -6.003], [-0.0, 5.714, -6.003], [2.001, 7.021, -6.003], [-0.0, 10.119, -4.002], [2.001, 2.857, -4.002], [-0.0, 4.406, -4.002], [-2.001, 2.857, -4.002], [4.002, 5.714, -2.001], [-2.001, 7.021, -2.001], [-0.0, 5.714, -2.001], [2.001, 7.021, -2.001], [-0.0, 10.119, 0.0], [2.001, 2.857, 0.0], [-0.0, 4.406, 0.0], [-2.001, 2.857, 0.0], [4.002, 5.714, 2.001], [-2.001, 7.021, 2.001], [-0.0, 5.714, 2.001], [2.001, 7.021, 2.001], [-0.0, 10.119, 4.002], [2.001, 2.857, 4.002], [-0.0, 4.406, 4.002], [-2.001, 2.857, 4.002], [4.002, 5.714, 6.003], [-2.001, 7.021, 6.003], [-0.0, 5.714, 6.003], [2.001, 7.021, 6.003], [-0.013, 10.111, 7.89], [1.968, 8.595, 7.961], [-1.962, 8.532, 8.044], [0.009, 4.445, 8.18], [-0.003, 11.356, 9.864], [2.014, 7.051, 10.008], [-2.032, 7.08, 10.178], [0.028, 5.752, 10.42], [-0.079, 2.908, 10.545], [0.18, 9.584, 11.731], [0.645, 4.553, 12.427], [1.603, 6.957, 12.738], [-1.734, 7.75, 12.965], [-1.65, 4.742, 13.147], [-0.247, 2.582, 13.075], [-3.826, 6.118, 13.653], [2.491, 4.598, 13.775], [-1.484, 6.295, 14.935], [-1.449, 2.431, 14.899], [0.273, 4.387, 15.327], [0.76, 10.044, 15.492], [-1.48, 8.813, 15.631], [2.519, 5.759, 15.7], [0.506, 7.262, 15.681], [0.56, 1.516, 15.798], [0.546, 5.744, 17.693], [-3.52, 5.784, 17.82], [0.478, 8.767, 17.824], [0.539, 3.072, 17.715], [2.496, 7.356, 17.74], [-1.464, 7.215, 17.739], [-1.491, 4.43, 17.902], [2.521, 4.416, 17.78], [-1.501, 2.918, 20.072], [-1.495, 8.657, 19.93], [-1.502, 5.929, 20.074], [2.514, 5.9, 19.929], [0.496, 4.422, 19.956], [0.52, 10.13, 19.989], [0.505, 7.265, 19.993], [0.505, 1.573, 19.977]]}, "structure_relaxed_in_r2scan": {"lattice_angstrom": [[4.002, 5.714, 0.0], [-4.002, 5.714, 0.0], [-1.449, -1.224, 39.455]], "species": ["Ga", "Ga", "Ni", "Sc", "Ni", "Sc", "Ni", "Ni", "Ni", "Ni", "Ga", "Ga", "Sc", "Sc", "Ni", "Ni", "P", "P", "Sc", "In", "In", "Ga", "P", "P", "Ga", "In", "In", "P", "P", "Ga", "P", "Ga", "P", "P", "In", "P", "In", "Ga", "P", "Ga", "P", "P", "In", "P", "In", "Ga", "P", "Ga", "P", "P", "In", "P", "In", "Ga", "P", "Ga", "P", "P", "In", "In", "P", "Ga", "P", "P", "Ga", "Sc", "In", "Ni", "Sc", "Sc", "Ga", "P", "Ni", "P", "Ni", "Ni", "Sc", "Sc", "Ni", "Ni", "Ga", "Ga", "Ni", "Ni", "Ni", "Ni", "Sc", "Sc", "Ga", "Ga", "Ni", "Ni", "Ni", "Ni", "Sc", "Sc", "Ga", "Ga"], "cartesian_positions_angstrom": [[-0.086, 11.471, -17.388], [-0.065, 5.757, -17.24], [-2.023, 7.101, -17.172], [-0.053, 2.797, -17.097], [-2.019, 4.428, -17.075], [-0.08, 8.751, -17.108], [1.877, 7.094, -17.234], [1.88, 4.437, -17.233], [-0.054, 4.424, -15.112], [-0.064, 7.169, -15.186], [2.007, 8.582, -15.113], [-2.097, 8.62, -15.102], [-2.334, 5.764, -14.88], [2.283, 5.726, -14.82], [-0.033, 9.47, -13.927], [-0.062, 2.017, -13.73], [-0.024, 5.881, -13.41], [0.107, 11.353, -12.737], [-1.588, 7.673, -12.507], [1.574, 7.886, -12.417], [0.08, 3.81, -11.833], [0.039, 11.599, -10.183], [1.928, 6.99, -10.02], [-1.897, 7.07, -10.026], [-0.01, 5.581, -9.817], [1.952, 8.574, -8.025], [-1.934, 8.584, -8.004], [0.012, 10.197, -8.108], [0.006, 4.317, -7.852], [4.002, 5.714, -6.003], [-2.001, 7.021, -6.003], [0.0, 5.714, -6.003], [2.001, 7.021, -6.003], [0.0, 10.119, -4.002], [2.001, 2.857, -4.002], [0.0, 4.406, -4.002], [-2.001, 2.857, -4.002], [4.002, 5.714, -2.001], [-2.001, 7.021, -2.001], [0.0, 5.714, -2.001], [2.001, 7.021, -2.001], [0.0, 10.119, 0.0], [2.001, 2.857, 0.0], [0.0, 4.406, 0.0], [-2.001, 2.857, 0.0], [4.002, 5.714, 2.001], [-2.001, 7.021, 2.001], [0.0, 5.714, 2.001], [2.001, 7.021, 2.001], [0.0, 10.119, 4.002], [2.001, 2.857, 4.002], [0.0, 4.406, 4.002], [-2.001, 2.857, 4.002], [4.002, 5.714, 6.003], [-2.001, 7.021, 6.003], [0.0, 5.714, 6.003], [2.001, 7.021, 6.003], [0.003, 10.12, 7.889], [1.986, 8.599, 7.953], [-1.936, 8.518, 8.051], [0.032, 4.425, 8.171], [0.006, 11.324, 9.903], [2.033, 7.055, 9.991], [-2.012, 7.071, 10.185], [0.053, 5.739, 10.419], [-0.048, 2.896, 10.528], [0.227, 9.58, 11.793], [0.638, 4.544, 12.441], [1.664, 6.934, 12.7], [-1.697, 7.713, 13.001], [-1.667, 4.701, 13.257], [-0.19, 2.532, 13.042], [-3.809, 6.081, 13.723], [2.521, 4.586, 13.778], [-1.479, 6.278, 15.041], [-1.451, 2.43, 14.851], [0.295, 4.312, 15.206], [0.763, 10.06, 15.598], [-1.48, 8.809, 15.67], [2.519, 5.751, 15.712], [0.511, 7.301, 15.627], [0.539, 1.514, 15.854], [0.468, 5.538, 17.306], [-3.541, 5.883, 17.939], [0.456, 8.909, 17.974], [0.505, 3.04, 17.738], [2.368, 7.352, 17.758], [-1.39, 7.222, 17.768], [-1.528, 4.465, 17.984], [2.495, 4.468, 17.841], [-1.53, 2.979, 20.073], [-1.532, 8.722, 19.921], [-1.553, 6.047, 20.177], [2.486, 6.045, 20.057], [0.47, 4.553, 19.927], [0.479, 10.228, 20.106], [0.461, 7.378, 20.132], [0.477, 1.678, 20.024]]}}, {"contact_face": "(110)", "contact_strains_percent": [-4.6, -5.5], "area_angstrom2": 68.6, "formula": "Ga36In17Ni37P39Sc19", "electron_barrier_eV": 0.53, "hole_barrier_eV": 1.2, "interface_energy_J_per_m2": null, "rough_electron_barriers_at_the_semiconductors_upper_and_lower_faces_from_the_field_in_its_middle_eV": [0.6, 0.47], "k_mesh": [4, 4, 1], "largest_force_eV_per_angstrom": 0.089, "relaxation_settled": true, "thickest_mixed_layer_angstrom": 2.6, "contact_atoms": 74, "contact_atoms_over_3.6_angstrom_from_the_semiconductors": 43, "structure_from_the_learned_potential": {"lattice_angstrom": [[4.002, 5.714, 0.0], [-8.004, 5.714, 0.0], [1.358, -3.753, 38.67]], "species": ["Ga", "Ga", "Ga", "Sc", "Ni", "Sc", "Sc", "Ni", "Ni", "Ni", "Ni", "Ni", "Ni", "Ga", "Ni", "Ni", "Ga", "Ni", "Ni", "Ga", "Sc", "Sc", "Sc", "Ni", "P", "P", "In", "Sc", "P", "P", "P", "Ga", "Ga", "Ga", "In", "In", "In", "P", "P", "P", "Ga", "P", "Ga", "P", "Ga", "P", "P", "In", "P", "In", "P", "In", "Ga", "P", "Ga", "P", "Ga", "P", "P", "In", "P", "In", "P", "In", "Ga", "P", "Ga", "P", "Ga", "P", "P", "In", "P", "In", "P", "In", "Ga", "P", "Ga", "P", "Ga", "P", "P", "P", "P", "In", "In", "In", "Ga", "Ga", "Ga", "P", "P", "P", "In", "P", "Sc", "Ni", "P", "Sc", "Ni", "Sc", "P", "Ni", "Ni", "Ni", "Ga", "Ga", "Ga", "Ni", "Ni", "P", "Ni", "Ni", "Ni", "Sc", "Sc", "Ni", "Ni", "Ga", "Sc", "Ni", "Ga", "Ga", "Ga", "Ga", "Ga", "Sc", "Sc", "Sc", "Ni", "Ni", "Ni", "Ni", "Ni", "Ni", "Ga", "Ga", "Ga", "Sc", "Sc", "Sc", "Ni", "Ni", "Ni", "Ni", "Ni", "Ni"], "cartesian_positions_angstrom": [[-3.527, 5.432, -15.962], [-4.863, 9.336, -15.812], [-2.225, 1.714, -15.963], [0.608, 2.346, -15.874], [-2.856, 8.017, -15.781], [-6.325, 4.879, -15.848], [-0.871, 6.465, -15.778], [-4.288, 3.184, -15.876], [-1.558, 3.996, -15.822], [1.059, 4.892, -15.751], [3.18, 5.829, -14.904], [-4.873, 7.12, -14.816], [-0.635, 2.272, -13.737], [-1.757, 8.254, -13.754], [-3.589, 9.806, -13.604], [-2.64, 5.851, -13.803], [-0.384, 4.674, -13.747], [-4.982, 4.886, -13.634], [-6.102, 9.137, -13.647], [-6.841, 6.46, -13.528], [-3.003, 3.052, -13.554], [1.974, 5.955, -12.551], [-4.274, 7.307, -12.228], [-0.891, 6.6, -12.212], [-3.454, 4.843, -11.91], [-4.648, 9.739, -11.658], [0.24, 3.104, -11.448], [-1.987, 9.833, -11.356], [2.045, 7.145, -10.168], [-1.948, 7.304, -10.252], [-6.082, 6.822, -10.189], [0.063, 5.673, -10.139], [3.796, 5.609, -9.845], [-3.808, 5.845, -9.762], [-1.931, 2.842, -8.038], [-6.072, 8.453, -8.104], [-1.964, 8.565, -8.008], [-4.051, 10.011, -7.917], [0.016, 4.466, -8.048], [-3.942, 4.399, -7.948], [-4.002, 5.714, -6.003], [-2.001, 7.021, -6.003], [4.002, 5.714, -6.003], [-6.003, 7.021, -6.003], [-0.0, 5.714, -6.003], [2.001, 7.021, -6.003], [-4.002, 4.406, -4.002], [-2.001, 8.57, -4.002], [-4.002, 10.119, -4.002], [2.001, 2.857, -4.002], [-0.0, 4.406, -4.002], [-2.001, 2.857, -4.002], [-4.002, 5.714, -2.001], [-2.001, 7.021, -2.001], [4.002, 5.714, -2.001], [-6.003, 7.021, -2.001], [-0.0, 5.714, -2.001], [2.001, 7.021, -2.001], [-4.002, 4.406, 0.0], [-2.001, 8.57, 0.0], [-4.002, 10.119, 0.0], [2.001, 2.857, 0.0], [-0.0, 4.406, 0.0], [-2.001, 2.857, 0.0], [-4.002, 5.714, 2.001], [-2.001, 7.021, 2.001], [4.002, 5.714, 2.001], [-6.003, 7.021, 2.001], [-0.0, 5.714, 2.001], [2.001, 7.021, 2.001], [-4.002, 4.406, 4.002], [-2.001, 8.57, 4.002], [-4.002, 10.119, 4.002], [2.001, 2.857, 4.002], [-0.0, 4.406, 4.002], [-2.001, 2.857, 4.002], [-4.002, 5.714, 6.003], [-2.001, 7.021, 6.003], [4.002, 5.714, 6.003], [-6.003, 7.021, 6.003], [-0.0, 5.714, 6.003], [2.001, 7.021, 6.003], [-3.993, 9.993, 7.897], [-4.053, 4.421, 7.958], [0.038, 4.407, 8.005], [-2.03, 2.934, 7.964], [-1.96, 8.49, 8.068], [-6.012, 8.462, 8.111], [-4.017, 11.363, 9.737], [0.008, 5.759, 9.932], [-3.906, 5.508, 10.038], [2.105, 7.128, 10.002], [-2.062, 7.039, 10.165], [-6.013, 6.946, 10.23], [-2.977, 3.583, 11.67], [-4.738, 10.581, 11.915], [-3.92, 8.148, 11.931], [1.459, 6.143, 11.939], [-0.04, 4.37, 11.959], [-0.033, 1.737, 12.037], [-5.295, 5.865, 12.115], [-0.956, 6.806, 12.715], [-1.593, 9.496, 12.747], [1.641, 3.928, 13.338], [-3.267, 10.718, 13.533], [-1.424, 4.263, 13.677], [-3.436, 5.733, 13.827], [-2.23, 1.932, 13.905], [-6.079, 7.147, 14.013], [-0.17, 8.823, 14.27], [-2.608, 8.291, 14.279], [-4.553, 9.174, 14.517], [-0.074, 2.433, 14.891], [-5.384, 5.037, 15.168], [-1.557, 6.336, 15.283], [2.811, 5.871, 15.656], [-2.628, 3.97, 16.213], [0.633, 7.161, 16.095], [2.003, 3.253, 16.127], [0.127, 4.72, 15.653], [-3.969, 7.096, 16.279], [-3.472, 9.813, 16.332], [-1.372, 8.527, 16.388], [-6.713, 6.621, 16.476], [-4.796, 9.382, 18.382], [-2.148, 1.725, 18.348], [-3.494, 5.584, 18.667], [-6.046, 4.673, 18.338], [0.439, 2.898, 18.263], [-0.8, 6.291, 18.165], [-4.085, 3.09, 18.465], [-5.477, 7.099, 18.635], [1.514, 5.228, 17.669], [-1.73, 4.011, 18.818], [-2.852, 7.945, 18.445], [-0.117, 0.337, 18.384], [-0.218, 4.55, 20.714], [-1.527, 8.396, 20.386], [-6.896, 6.518, 20.682], [2.42, 5.516, 20.489], [-2.998, 3.625, 20.907], [-4.102, 7.485, 20.823], [-3.467, 9.901, 20.503], [-0.858, 2.21, 20.546], [-2.075, 6.009, 20.587], [-4.936, 5.131, 20.626], [1.774, 3.115, 20.598], [0.404, 6.932, 20.54]]}, "structure_relaxed_in_r2scan": {"lattice_angstrom": [[4.002, 5.714, 0.0], [-8.004, 5.714, 0.0], [1.328, -3.751, 38.703]], "species": ["Ga", "Ga", "Ga", "Sc", "Ni", "Sc", "Sc", "Ni", "Ni", "Ni", "Ni", "Ni", "Ni", "Ga", "Ni", "Ni", "Ga", "Ni", "Ni", "Ga", "Sc", "Sc", "Sc", "Ni", "P", "P", "In", "Sc", "P", "P", "P", "Ga", "Ga", "Ga", "In", "In", "In", "P", "P", "P", "Ga", "P", "Ga", "P", "Ga", "P", "P", "In", "P", "In", "P", "In", "Ga", "P", "Ga", "P", "Ga", "P", "P", "In", "P", "In", "P", "In", "Ga", "P", "Ga", "P", "Ga", "P", "P", "In", "P", "In", "P", "In", "Ga", "P", "Ga", "P", "Ga", "P", "P", "P", "P", "In", "In", "In", "Ga", "Ga", "Ga", "P", "P", "P", "In", "P", "Sc", "Ni", "P", "Sc", "Ni", "Sc", "P", "Ni", "Ni", "Ni", "Ga", "Ga", "Ga", "Ni", "Ni", "P", "Ni", "Ni", "Ni", "Sc", "Sc", "Ni", "Ni", "Ga", "Sc", "Ni", "Ga", "Ga", "Ga", "Ga", "Ga", "Sc", "Sc", "Sc", "Ni", "Ni", "Ni", "Ni", "Ni", "Ni", "Ga", "Ga", "Ga", "Sc", "Sc", "Sc", "Ni", "Ni", "Ni", "Ni", "Ni", "Ni"], "cartesian_positions_angstrom": [[-3.527, 5.436, -16.048], [-4.86, 9.338, -15.756], [-2.218, 1.705, -15.979], [0.616, 2.346, -15.844], [-2.837, 8.043, -15.762], [-6.314, 4.888, -15.854], [-0.877, 6.463, -15.837], [-4.257, 3.174, -15.908], [-1.571, 3.983, -15.829], [1.083, 4.918, -15.737], [3.228, 5.841, -14.924], [-4.852, 7.107, -14.828], [-0.644, 2.244, -13.71], [-1.725, 8.21, -13.718], [-3.549, 9.804, -13.574], [-2.645, 5.849, -13.922], [-0.361, 4.66, -13.774], [-4.968, 4.868, -13.615], [-6.093, 9.093, -13.646], [-6.813, 6.458, -13.541], [-2.976, 3.096, -13.585], [1.99, 5.94, -12.564], [-4.24, 7.307, -12.265], [-1.21, 6.394, -12.06], [-3.306, 4.908, -11.923], [-4.668, 9.723, -11.653], [0.202, 3.113, -11.452], [-1.976, 9.849, -11.369], [2.033, 7.124, -10.172], [-2.048, 7.35, -10.217], [-6.112, 6.869, -10.188], [0.047, 5.645, -10.154], [3.797, 5.601, -9.865], [-3.857, 5.885, -9.755], [-1.935, 2.837, -8.05], [-6.069, 8.469, -8.103], [-1.961, 8.588, -7.998], [-4.053, 10.03, -7.915], [0.012, 4.465, -8.039], [-3.94, 4.407, -7.95], [-4.002, 5.714, -6.003], [-2.001, 7.021, -6.003], [4.002, 5.714, -6.003], [-6.003, 7.021, -6.003], [0.0, 5.714, -6.003], [2.001, 7.021, -6.003], [-4.002, 4.406, -4.002], [-2.001, 8.57, -4.002], [-4.002, 10.119, -4.002], [2.001, 2.857, -4.002], [0.0, 4.406, -4.002], [-2.001, 2.857, -4.002], [-4.002, 5.714, -2.001], [-2.001, 7.021, -2.001], [4.002, 5.714, -2.001], [-6.003, 7.021, -2.001], [0.0, 5.714, -2.001], [2.001, 7.021, -2.001], [-4.002, 4.406, 0.0], [-2.001, 8.57, 0.0], [-4.002, 10.119, 0.0], [2.001, 2.857, 0.0], [0.0, 4.406, 0.0], [-2.001, 2.857, 0.0], [-4.002, 5.714, 2.001], [-2.001, 7.021, 2.001], [4.002, 5.714, 2.001], [-6.003, 7.021, 2.001], [0.0, 5.714, 2.001], [2.001, 7.021, 2.001], [-4.002, 4.406, 4.002], [-2.001, 8.57, 4.002], [-4.002, 10.119, 4.002], [2.001, 2.857, 4.002], [0.0, 4.406, 4.002], [-2.001, 2.857, 4.002], [-4.002, 5.714, 6.003], [-2.001, 7.021, 6.003], [4.002, 5.714, 6.003], [-6.003, 7.021, 6.003], [0.0, 5.714, 6.003], [2.001, 7.021, 6.003], [-3.997, 10.008, 7.89], [-4.058, 4.417, 7.943], [0.031, 4.406, 8.004], [-2.041, 2.938, 7.966], [-1.97, 8.494, 8.081], [-6.01, 8.472, 8.127], [-3.995, 11.409, 9.721], [0.009, 5.747, 9.946], [-3.905, 5.505, 10.04], [2.081, 7.165, 10.009], [-2.055, 7.03, 10.168], [-5.976, 6.947, 10.232], [-2.962, 3.584, 11.654], [-4.729, 10.533, 11.845], [-3.925, 8.103, 11.963], [1.444, 6.087, 11.906], [-0.033, 4.325, 11.976], [-0.025, 1.696, 12.03], [-5.33, 5.859, 12.115], [-0.956, 6.792, 12.731], [-1.618, 9.492, 12.724], [1.649, 3.966, 13.37], [-3.307, 10.677, 13.506], [-1.433, 4.262, 13.67], [-3.464, 5.708, 13.86], [-2.251, 1.927, 13.866], [-6.101, 7.133, 14.046], [-0.162, 8.86, 14.222], [-2.581, 8.31, 14.304], [-4.543, 9.135, 14.514], [-0.087, 2.441, 14.885], [-5.414, 5.004, 15.199], [-1.57, 6.312, 15.286], [2.865, 5.869, 15.498], [-2.635, 3.96, 16.212], [0.639, 7.163, 16.058], [1.985, 3.256, 16.077], [0.14, 4.732, 15.649], [-3.987, 7.101, 16.318], [-3.522, 9.802, 16.367], [-1.381, 8.492, 16.399], [-6.708, 6.617, 16.503], [-4.783, 9.365, 18.441], [-2.125, 1.718, 18.315], [-3.503, 5.578, 18.7], [-6.033, 4.655, 18.338], [0.444, 2.97, 18.228], [-0.75, 6.209, 18.118], [-4.074, 3.054, 18.465], [-5.468, 7.082, 18.683], [1.622, 5.236, 17.583], [-1.77, 3.995, 18.823], [-2.836, 7.917, 18.48], [-0.098, 0.343, 18.406], [-0.22, 4.55, 20.714], [-1.508, 8.436, 20.418], [-6.912, 6.528, 20.7], [2.407, 5.515, 20.473], [-2.999, 3.681, 20.961], [-4.068, 7.478, 20.877], [-3.46, 9.915, 20.556], [-0.864, 2.214, 20.478], [-2.003, 6.07, 20.512], [-4.969, 5.137, 20.674], [1.765, 3.102, 20.592], [0.409, 6.963, 20.556]]}}], "notes_on_the_results": {"why_null": "Values of interface_energy_J_per_m2 and interface_energy_with_no_reservoir_J_per_m2 that aren't known to be sound are left out.", "notes": ["in all of its cells the two crystals have mixed, so the interface isn't abrupt: the barrier there is that of the mixed layer found, and not of the contact's own crystal and face, and the interface energy includes the heat of that reaction, as far as this thin cell and short search let it go", "the search could add or remove atoms at the chemical potentials given, as if from a reservoir"]}, "run_times": ["structure search with the learned potential PET-MAD, 3 runs (98 to 156 atoms): 518 to 938 s each on 16 vCPUs (AMD EPYC).", "r²SCAN relaxation of a contact's cell in our DFT code, 3 runs (98 to 156 atoms): 80 to 213 s each on 16 vCPUs (AMD EPYC, Intel Xeon).", "r²SCAN single point of a contact's cell in our DFT code, 2 runs (148 to 156 atoms): 103 to 118 s each on 32 vCPUs (AMD EPYC).", "r²SCAN single point of the bulk semiconductor in our DFT code (4 atoms): 4 s on 16 vCPUs (AMD EPYC).", "r²SCAN single points of the bulk references in our DFT code, 5 runs (1 to 4 atoms): 4 to 11 s each on 8 vCPUs (AMD EPYC, Intel Xeon).", "r²SCAN single points of the bulk references in our DFT code, 2 runs (1 to 2 atoms): 3 to 4 s each on 16 vCPUs (AMD EPYC).", "r²SCAN single point of a contact's cell in our DFT code (98 atoms): 146 s on 16 vCPUs (Intel Xeon)."]}